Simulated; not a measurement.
{"formula": "SrY2PdO5", "space_group": "P4/mbm", "property": "band gap", "method": {"name": "HSE06, without phonons or spin–orbit coupling, but for the values that name the coupling", "program": "dft", "known_error": "We have no test on such crystals, and in our tests on nine compounds of Pd, Pt or Ir without moments, none an oxide, fluoride or chloride, HSE06 missed the measured gap by 0.3 eV on average, either way."}, "notes": ["If this gap lies between the filled and the empty d levels of Pd, excitations within that shell can absorb light far below it.", "HSE06's band edges were sought on its k-mesh, at points where the ground state's bands lie at or near their edges, and where its own levels pointed to a narrower gap. So a place that symmetry doesn't fix is usually taken from those bands, and is only rough.", "Coordinates of k are in the reciprocal axes of the conventional cell."], "values": {"band_gap_eV": 4.03, "gap_type": "indirect", "valence_top_at": "Z", "conduction_bottom_at": "near k = (0.28, 0.28, 0.5)", "least_direct_gap_eV": 4.21, "least_direct_gap_at": "near k = (0.2, 0.2, 0.4)", "band_gap_with_spin_orbit_eV": 4.02}, "structure": {"cell": {"a": 6.458, "c": 5.795}, "sites": [["Sr", "2a", 0, 0, 0], ["Y", "4h", 0.173, 0.673, 0.5], ["Pd", "2d", 0, 0.5, 0], ["O", "2b", 0, 0, 0.5], ["O", "8k", 0.3556, 0.8556, 0.2542]], "relaxed_in": "r²SCAN", "starting_structure": "a calculated one from the Alexandria database"}, "ground_state": {"method": "r²SCAN", "program": "dft", "energy_above_hull_meV_per_atom": 56, "band_gap_eV": 2.64, "magnetic_order": "none"}, "notes_on_the_results": {"notes": ["The gap with spin–orbit coupling is HSE06's, less the 0.01 eV that the coupling takes from the gap in r²SCAN on this structure."]}, "run_times": {"this_property": ["HSE06 single point with band energies (18 atoms, 36 k-points, bands at 8 k-points): 51 s on 16 vCPUs (AMD EPYC).", "r²SCAN+SOC single point with band energies (18 atoms, 36 k-points, with a search for the band edges over many further k-points): 22 s on 16 vCPUs (AMD EPYC).", "Together these used 19 vCPU-minutes.", "Of these, the runs added for a study of the band edges with spin–orbit coupling (methods run: r²SCAN+SOC) used 5.9 vCPU-minutes.", "A calculation may also rest on runs that weren't added for it."]}}